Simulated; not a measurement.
{"material": "amorphous Al₆₆Mg₃₄ oxide", "family": "amorphous high-κ oxides", "design": {"base": "Al", "second": "Mg", "second_percent": 34, "third": null, "third_percent": 0, "fourth": null, "fourth_percent": 0, "nitrogen": 0}, "nominal_atomic_percent": {"Al": 28.33, "Mg": 14.59, "O": 57.08}, "method": "One cell of this glass, which learned potentials quenched from the melt and DFT then relaxed. One cell's values scatter about the glass's. Springs kept the hot anions from pairing. So fast a quench leaves more disorder than a real glass has, and the composition may really crystallise or unmix. VASP then calculated the cells in r²SCAN+rVV10 at one k-point, without spin. A cell counts as relaxed if no force is over 0.15 eV/Å. A learned potential proposes how the ions follow a strain or a field, and directions in which it slides are pinned. That can leave one cell's modulus a fifth too high. The moduli are Voigt's averages, an upper bound. Neighbours are counted within 1.32 times the cation's usual distance to its three nearest anions, and their means are over the cations. The mean bond length averages each kind of bond's median. The formation energy is from the elements' crystals and molecules, whose runs had their own cutoff and k-meshes, with no correction. The electrons' responses are plain r²SCAN's. The spectrum is of independent electrons on a finer mesh, with the empty bands raised by HSE06's shift. Tauc's line is fitted where α is 30,000 to 200,000 per cm, and no gap is given where it ends well below the cells' lowest transitions. The index is at 633 nm, from ε∞ in a finite field, with that spectrum's dispersion.", "check_against_measurements": {"summary": "Against measurements on dense films and bulk glasses of oxides and oxynitrides, this method's mean error, and its root-mean-square error in a change, were: density 1% low and 5% (45 cases); Young's modulus 18% low and 21% (29 cases); index 1% high and 3% (34 cases); dielectric constant κ 3% low and 37% (76 cases); Tauc gap 13% low and 23% (31 cases, and 1 with no value). Over amorphous materials of all sorts, they were 1% high and 2% for 50 bond lengths, and 1% high and 13% for 53 coordination numbers. No formation energy or thermal conductivity was compared.", "properties": {"density": {"bar": "met", "least_change_taken_as_resolved": "12%"}, "Young's modulus": {"bar": "missed, with an error in a change of 21% (23% among films), against a bar of 11% and 64% for predicting no change", "least_change_taken_as_resolved": "26%"}, "refractive index": {"bar": "missed, with an error in a change of 4.1% among films, against a bar of 3.5% and 19% for predicting no change", "least_change_taken_as_resolved": "7%"}, "dielectric constant κ": {"bar": "missed, with an error in a change of 37% (45% among films), against a bar of 15% and 90% for predicting no change", "least_change_taken_as_resolved": "57%"}, "Tauc gap": {"bar": "missed, with an error in a change of 23%, against a bar of 9% and 39% for predicting no change", "least_change_taken_as_resolved": "26%"}, "mean bond length": {"bar": "missed, with an error in a change of 2.7% among films, against a bar of 2% and 22% for predicting no change", "least_change_taken_as_resolved": "4%"}, "mean coordination number": {"bar": "missed, with an error in a change of 13% (15% among films), against a bar of 10% and 69% for predicting no change", "least_change_taken_as_resolved": "17%"}}}, "atoms_in_the_cell": {"Al": 28, "Mg": 15, "O": 57}, "density_g_per_cm3": 2.963, "youngs_modulus_gpa": 133.743, "mean_coordination": 4.395, "mean_bond_length_angstrom": 1.865, "formation_energy_ev_per_atom": -3.12, "static_dielectric_constant": 7.512, "refractive_index": 1.653, "tauc_gap_ev": 4.996, "bulk_modulus_gpa": 106.668, "shear_modulus_gpa": 51.797, "electronic_dielectric_constant": 2.689, "hse06_gap_between_levels_at_gamma_ev": 4.831, "failures": [], "structure_from_the_learned_potential": {"cubic_cell_side_angstrom": 10.449, "positions_angstrom": {"Al": [[9.144, 3.277, 0.735], [0.379, 10.05, 4.152], [7.342, 8.197, 7.346], [9.139, 1.902, 3.158], [6.709, 8.341, 0.072], [3.126, 9.676, 2.614], [1.549, 1.946, 2.398], [5.629, 9.345, 4.425], [8.051, 9.797, 2.26], [3.095, 4.958, 9.324], [6.219, 3.704, 2.018], [5.245, 6.422, 6.041], [4.155, 1.512, 0.956], [3.067, 2.947, 7.722], [7.082, 1.497, 7.36], [2.267, 5.924, 6.559], [9.377, 0.96, 6.22], [9.253, 3.577, 5.307], [8.942, 10.019, 9.487], [5.156, 10.36, 8.908], [4.217, 0.847, 6.057], [2.326, 10.2, 7.893], [10.295, 8.45, 7.125], [1.428, 4.869, 3.978], [9.108, 3.479, 8.27], [8.206, 6.056, 1.729], [3.673, 7.339, 0.789], [0.106, 7.639, 2.725]], "Mg": [[2.716, 8.355, 5.231], [7.83, 7.727, 4.528], [1.083, 8.938, 10.385], [9.232, 6.675, 9.675], [4.096, 3.804, 4.862], [5.909, 2.935, 9.809], [6.825, 4.788, 4.412], [4.506, 7.746, 8.336], [9.661, 5.897, 6.425], [0.749, 5.631, 0.987], [5.406, 7.018, 2.731], [3.234, 4.288, 1.68], [6.598, 1.716, 4.138], [6.883, 4.85, 7.385], [0.985, 1.689, 9.919]], "O": [[9.674, 9.428, 2.871], [4.78, 3.217, 1.118], [5.268, 1.112, 10.1], [2.395, 1.8, 0.858], [8.113, 4.778, 5.888], [10.289, 9.89, 6.008], [8.767, 7.66, 6.272], [1.007, 6.049, 2.807], [5.368, 4.682, 6.098], [5.258, 8.076, 0.931], [10.095, 1.319, 4.494], [4.337, 0.367, 2.175], [8.402, 3.341, 3.772], [7.754, 0.984, 2.738], [3.538, 2.445, 6.125], [7.267, 3.064, 8.24], [9.091, 5.237, 8.287], [6.087, 6.674, 4.545], [7.392, 3.111, 0.818], [8.915, 6.916, 3.08], [2.557, 8.655, 1.242], [0.191, 4.608, 5.165], [8.924, 8.411, 8.565], [10.26, 2.342, 1.877], [7.841, 9.659, 0.477], [1.174, 8.437, 4.028], [7.645, 6.909, 0.286], [9.852, 2.82, 9.669], [6.853, 8.893, 3.207], [5.642, 3.338, 3.659], [2.188, 1.502, 8.325], [6.422, 8.882, 5.962], [5.427, 0.889, 7.452], [9.724, 2.649, 6.815], [1.76, 0.37, 3.197], [5.215, 0.557, 4.714], [0.871, 6.987, 6.681], [3.671, 9.503, 8.807], [2.048, 4.55, 0.168], [6.261, 8.933, 8.855], [6.736, 5.352, 2.363], [9.372, 4.989, 0.929], [4.253, 3.658, 8.887], [3.678, 7.116, 6.602], [6.239, 6.737, 7.542], [10.404, 0.07, 10.246], [2.964, 10.08, 6.247], [3.555, 6.628, 9.593], [8.41, 0.502, 8.019], [0.066, 7.449, 0.717], [2.267, 4.619, 7.746], [3.871, 6.065, 1.961], [1.06, 9.092, 8.307], [7.703, 1.461, 5.742], [4.082, 8.642, 3.824], [2.176, 3.435, 3.157], [2.779, 5.3, 5.003]]}}, "structure_relaxed_by_dft": {"cubic_cell_side_angstrom": 10.443, "positions_angstrom": {"Al": [[9.14, 3.274, 0.731], [0.377, 10.043, 4.158], [7.341, 8.193, 7.341], [9.13, 1.9, 3.157], [6.702, 8.336, 0.068], [3.133, 9.678, 2.611], [1.545, 1.941, 2.395], [5.624, 9.332, 4.422], [8.043, 9.791, 2.253], [3.098, 4.956, 9.316], [6.209, 3.706, 2.013], [5.24, 6.408, 6.034], [4.156, 1.517, 0.952], [3.071, 2.942, 7.715], [7.075, 1.491, 7.363], [2.262, 5.918, 6.554], [9.375, 0.965, 6.223], [9.252, 3.576, 5.302], [8.946, 10.016, 9.484], [5.148, 10.351, 8.906], [4.21, 0.838, 6.052], [2.315, 10.188, 7.888], [10.284, 8.444, 7.12], [1.428, 4.868, 3.973], [9.107, 3.481, 8.264], [8.2, 6.052, 1.726], [3.68, 7.339, 0.79], [0.1, 7.638, 2.733]], "Mg": [[2.711, 8.34, 5.225], [7.824, 7.724, 4.531], [1.085, 8.934, 10.383], [9.224, 6.675, 9.663], [4.093, 3.795, 4.859], [5.906, 2.941, 9.804], [6.826, 4.779, 4.41], [4.5, 7.745, 8.318], [9.652, 5.894, 6.417], [0.743, 5.63, 0.987], [5.41, 7.01, 2.727], [3.227, 4.291, 1.675], [6.587, 1.707, 4.133], [6.872, 4.841, 7.382], [0.986, 1.695, 9.914]], "O": [[9.661, 9.42, 2.878], [4.772, 3.221, 1.117], [5.268, 1.115, 10.093], [2.395, 1.798, 0.858], [8.108, 4.769, 5.892], [10.276, 9.886, 6.005], [8.765, 7.653, 6.267], [1.002, 6.048, 2.804], [5.37, 4.668, 6.084], [5.259, 8.082, 0.942], [10.086, 1.322, 4.494], [4.34, 0.378, 2.178], [8.395, 3.344, 3.769], [7.745, 0.982, 2.736], [3.542, 2.44, 6.119], [7.268, 3.059, 8.24], [9.095, 5.242, 8.287], [6.085, 6.668, 4.54], [7.386, 3.112, 0.816], [8.901, 6.911, 3.08], [2.565, 8.655, 1.242], [0.192, 4.612, 5.159], [8.912, 8.412, 8.557], [10.251, 2.344, 1.877], [7.843, 9.645, 0.472], [1.163, 8.425, 4.036], [7.634, 6.898, 0.278], [9.849, 2.819, 9.662], [6.849, 8.884, 3.202], [5.636, 3.333, 3.653], [2.19, 1.498, 8.321], [6.43, 8.875, 5.951], [5.419, 0.878, 7.444], [9.723, 2.652, 6.812], [1.759, 0.365, 3.196], [5.21, 0.549, 4.711], [0.87, 6.981, 6.683], [3.661, 9.493, 8.803], [2.041, 4.55, 0.161], [6.253, 8.923, 8.845], [6.728, 5.35, 2.359], [9.365, 4.984, 0.932], [4.258, 3.656, 8.88], [3.676, 7.106, 6.593], [6.238, 6.73, 7.531], [10.407, 0.076, 10.249], [2.956, 10.064, 6.243], [3.568, 6.624, 9.588], [8.406, 0.507, 8.025], [0.061, 7.449, 0.712], [2.272, 4.612, 7.738], [3.877, 6.059, 1.957], [1.048, 9.082, 8.305], [7.697, 1.469, 5.742], [4.074, 8.637, 3.817], [2.164, 3.434, 3.148], [2.78, 5.298, 4.997]]}}, "run_times": ["melt and quench on the learned potential PET-MAD-S 1.6 (with VASP's single points, to correct its pressure), 6 runs (98 to 100 atoms): 5,500 to 12,747 s each on 4 vCPUs (AMD EPYC).", "r²SCAN+rVV10 relaxation in VASP, 6 runs (98 to 100 atoms): 167 to 537 s each on 16 vCPUs (AMD EPYC, Intel Xeon).", "r²SCAN response to a field in VASP, 4 runs (98 to 100 atoms): 718 to 1,243 s each on 16 vCPUs (AMD EPYC).", "r²SCAN+rVV10 force constants in VASP, 4 runs (98 to 100 atoms): 609 to 1,069 s each on 16 vCPUs (AMD EPYC).", "r²SCAN+rVV10 elastic constants in VASP, 6 runs (98 to 100 atoms): 534 to 1,106 s each on 16 vCPUs (AMD EPYC).", "HSE06 levels in VASP, 4 runs (98 to 100 atoms): 93 to 196 s each on 16 vCPUs (AMD EPYC, Intel Xeon).", "r²SCAN optical spectrum in VASP, 4 runs (98 to 100 atoms): 336 to 815 s each on 16 vCPUs (AMD EPYC, Intel Xeon)."]}